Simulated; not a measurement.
{"formula": "YMn2Ga2C", "space_group": "P4/mmm", "property": "altermagnetism and spin splitting", "method": {"name": "r²SCAN", "program": "dft", "known_error": "Its classing of a given order agreed with a second analysis for all 137 antiferromagnets in our tests, so it is as sure as the calculated order and structure."}, "notes": ["The remaining notes are on the crystal's structure and ground state.", "r²SCAN can give a metal moments that are too large, or that the real one lacks, and can choose the wrong order."], "values": {"is_altermagnet": false, "largest_spin_moment_within_a_sphere_μB": 2.8, "best_other_order_less_best_altermagnet_meV_per_magnetic_atom": -172}, "structure": {"cell": {"a": 4.035, "c": 5.551}, "sites": [["Y", "1a", 0, 0, 0], ["Mn", "2e", 0, 0.5, 0.5], ["Ga", "2h", 0.5, 0.5, 0.2172], ["C", "1b", 0, 0, 0.5]], "relaxed_in": "r²SCAN", "starting_structure": "a calculated one from the Alexandria database"}, "ground_state": {"method": "r²SCAN", "program": "dft", "energy_above_hull_meV_per_atom": 8, "magnetic_order": "antiferromagnetic"}, "notes_on_the_results": {"notes": ["In the calculated order, spins are parallel out to 4.03 Å, and opposed in all of the Mn–Mn pairs at 5.55 Å and in none at 5.71 Å. The real crystal's pattern can be another.", "It isn't an altermagnet, since a translation takes one spin's atoms to the other's, which makes the two spins' bands the same at every k-point. Of the orders that were searched, the best altermagnet lies 172 meV per Mn higher. That compares the best order of each sort on the structure and k-points of the search's rougher runs, and so leaves out what each gains by relaxing."]}}